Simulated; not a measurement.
{"formula": "AgAuO2", "space_group": "P2_1/c", "property": "refractive index and optical absorption", "method": {"name": "r²SCAN by independent particles, moved to HSE06's gap, without excitons, local fields, phonons or spin–orbit coupling", "program": "our DFT code", "known_error": "In our tests on 54 crystals with direct gaps over 1.2 eV, it missed the refractive index measured below the gap by 3% on average, while Abbe numbers were about a quarter too high, and absorption near the edge was often only half the measured."}, "notes": ["If p, d or f levels of Au form a band edge, spin–orbit coupling mixes them, which can brighten a weak or forbidden transition, though not one that parity forbids, and can shrink the spread between polarisations.", "The onsets share the error of HSE06's gap. In our one test on a compound with trivalent Cu, Ag or Au, the mixed-valent AgO, HSE06's gap was a few tenths of an eV narrower than the measured one, though it often overstates other metals' gaps between d levels.", "Coordinates of k are in the reciprocal axes of the conventional cell.", "The remaining notes are on the crystal's structure and ground state.", "r²SCAN puts Cu's and Ag's filled d levels too high, so such a compound's gap is typically 0.8 to 1.5 eV too narrow, and can close."], "caution": "Some of these results are doubtful; see the notes after them.", "structure": {"cell": {"a": 5.663, "b": 3.852, "c": 5.478, "beta": 104.6}, "sites": [["Ag", "2a", 0, 0, 0], ["Au", "2d", 0.5, 0, 0.5], ["O", "4e", 0.3021, 0.2062, 0.7202]], "relaxed_in": "r²SCAN", "starting_structure": "a calculated one from the Materials Project"}, "values": {"refractive_index_at_long_wavelengths": 2.68, "electronic_permittivity": 7.17, "refractive_index_at_589_nm": 3.22, "refractive_index_at_589_nm_by_polarisation": {"along b": 2.77, "at 37° from a": 2.84, "at 23° from c": 3.92}, "birefringence_at_long_wavelengths": 0.445, "birefringence_at_589_nm": 1.143, "abbe_number": null, "onset_of_direct_absorption_at_1_per_μm_eV": 2.1, "onset_above_band_gap_eV": 0.28, "onset_of_direct_absorption_at_10_per_μm_eV": 2.57, "direct_absorption_at_589_nm_per_μm": 1.5, "efficiency_of_an_ideal_solar_cell_0.5_μm_thick_by_direct_absorption_percent": 17.2}, "ground_state": {"method": "r²SCAN", "program": "our DFT code", "energy_above_hull_meV_per_atom": 0, "magnetic_order": "none"}, "notes_on_the_results": {"notes": ["Every transition is moved up by 1.00 eV, which makes the least direct gap 2.10 eV, as in HSE06. The band gap in HSE06 is 1.82 eV, and without phonons nothing is absorbed between the two.", "The transition across r²SCAN's least direct gap, at a point near k = (0.31, 0, −0.28), is weak: its Kane energy 2|p|²/m is 0.48 eV, as a mean over polarisations. The first transition at that point whose mean Kane energy is 1 eV or more lies 0.93 eV higher.", "Some polarisation reaches 1 per μm at 2.10 eV, and at 2.37 eV all of them do, a spread of 0.28 eV. The first polarisation lies at 21° from c and the last at 34° from a, 89° apart.", "Up to 9 eV, the mean ε₂, smoothed, has peaks of 8.2 at 3.5 eV and 7.2 at 4.5 eV.", "Light of 589 nm lies above the direct gap, so the index there is the real part of a complex one, which we haven't tested and which can change fast with the wavelength. The mean index rises by 0.2488 from 656 to 486 nm, for an Abbe number of 8.9, which doesn't count, since the crystal absorbs at or near those wavelengths.", "Sunlight (AM1.5G) offers 19.2 mA/cm² above the band gap of 1.82 eV, of which a film 500 nm thick on a mirror, with no reflection at its front, absorbs 12.4 by direct transitions. With only the radiative loss of a perfect absorber with that gap, a film's efficiency would be 17.2%.", "In hindsight, the test on AgO probably shows no error of HSE06's.", "The remaining notes are on the crystal's structure and ground state.", "Only estimates put some other structures of this formula higher, so one may still be lower. They rest partly on a stored DFT result in VASP's r²SCAN, shifted by a fit to the scale of our DFT code's r²SCAN, and partly on a structure that a learned potential relaxed, and DFT didn't."]}, "run_times": {"this_property": ["Our DFT code, HSE06 single point with band energies (8 atoms, 147 k-points, bands at 5 k-points): 14 s on 16 vCPUs (AMD EPYC 9R45).", "Our DFT code, r²SCAN single point with independent-particle optics, 2 runs (8 atoms, 280 k-points): 18 s (1 k-point for the optics, 12 empty bands) and 3.6 min (26 empty bands) on 4 vCPUs (AMD EPYC).", "Together these used 19 vCPU-minutes."]}}